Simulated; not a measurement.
{"formula": "Sr2Pd3", "space_group": "Immm", "property": "electric field gradients and quadrupole couplings", "method": {"name": "r²SCAN", "program": "our DFT code", "known_error": "In our tests on 74 crystals, 83 quadrupole couplings of various elements lay typically 10% from the measured ones, and within 25% four times in five, though small ones can be far off."}, "notes": ["The gradients are for atoms at rest. Vzz is the tensor's principal value of largest size. A coupling is the size of eQVzz/h, for the isotope's tabulated quadrupole moment Q (Stone, IAEA, INDC(NDS)-0833, 2021). A site's number counts its element's sites in the structure's order."], "caution": "Some of these results are doubtful; see the notes after them.", "structure": {"cell": {"a": 4.628, "b": 5.606, "c": 8.996}, "sites": [["Sr", "4i", 0, 0, 0.302], ["Pd", "2b", 0, 0.5, 0.5], ["Pd", "4g", 0, 0.2558, 0]], "relaxed_in": "r²SCAN", "starting_structure": "a calculated one from the Alexandria database"}, "values": {"sites": {"Sr": {"Vzz_1e21_V_per_m2": -4.74, "asymmetry": 0.58, "isotope": "87Sr", "quadrupole_coupling_size_MHz": 34.9, "highest_NQR_line_MHz": 5.66}, "Pd1": {"Vzz_1e21_V_per_m2": 7.08, "asymmetry": 0.87, "Vzz_axis": "along c", "isotope": "105Pd", "quadrupole_coupling_size_MHz": 113, "highest_NQR_line_MHz": 30.5}, "Pd2": {"Vzz_1e21_V_per_m2": 11.6, "asymmetry": 0.54, "Vzz_axis": "along c", "isotope": "105Pd", "quadrupole_coupling_size_MHz": 185, "highest_NQR_line_MHz": 52.7}}}, "ground_state": {"method": "r²SCAN", "program": "our DFT code", "energy_above_hull_meV_per_atom": 20, "magnetic_order": "none"}, "notes_on_the_results": {"notes": ["By Löwdin's projections, Pd1's d orbitals hold 9.42 electrons, and dxy + dx²−y² − (dxz + dyz)/2 − dz² is −0.09, with z along the axis of Vzz; Pd2's d orbitals hold 9.42 electrons, and dxy + dx²−y² − (dxz + dyz)/2 − dz² is −0.06, with z along the axis of Vzz. These counts move charge from anions to cations, so they compare only between sites with like neighbours, and to about 0.03 electron. A positive imbalance makes Vzz more positive, but uneven p orbitals, which aren't counted, often outweigh it.", "The gradient at Pd1 and Pd2 is what is left of large parts that cancel. In our repeats of gradients over 0.3 × 10²¹ V/m² that passed our other checks, our DFT code's and VASP's sizes differed by over a quarter at 3 of 36 sites of Pd and 12 of 55 of Pt.", "At Sr, a coarser mesh of k-points may change the gradient by up to a quarter, or by 0.04 × 10²¹ V/m² where it is small.", "Where the asymmetry is near 1, Vzz's sign and axis say little.", "The remaining notes are on the crystal's structure and ground state.", "The crystal lies 20 meV per atom above another structure of this formula, one from OQMD in space group Cmce."]}, "run_times": {"this_property": ["Our DFT code, r²SCAN single point with electric field gradients (5 atoms, 3,645 k-points): 12 s on 16 vCPUs (AMD EPYC).", "Our DFT code, r²SCAN single point with electric field gradients (5 atoms, 1,568 k-points): 25 s on 4 vCPUs (Intel Xeon).", "Our DFT code, r²SCAN single point (5 atoms, 784 k-points): 19 s on 4 vCPUs (AMD EPYC).", "Together these used 6.1 vCPU-minutes."]}}